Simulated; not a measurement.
{"formula": "Ba4Mg", "space_group": "I4/mmm", "property": "phonon-limited electrical resistivity", "method": {"name": "An attempt at harmonic phonons and their coupling to the electrons by linear response in r²SCAN, without spin–orbit coupling", "program": "dft", "known_error": "In our tests, several metals that have been made had an imaginary phonon in PBEsol, and of the 48 that didn't, three had one in r²SCAN."}, "notes": ["The run wasn't on the structure given, but on the one to which it relaxes again in r²SCAN without moments."], "caution": "The crystal's structure or ground state is in some doubt; see the notes after the results.", "values": {"resistivity_300K_microohm_cm": null}, "structure": {"cell": {"a": 4.406, "c": 29.776}, "sites": [["Ba", "4e", 0, 0, 0.1908], ["Ba", "4e", 0, 0, 0.4297], ["Mg", "2a", 0, 0, 0]], "relaxed_in": "r²SCAN", "starting_structure": "a calculated one from the Alexandria database"}, "ground_state": {"method": "r²SCAN", "program": "dft", "energy_above_hull_meV_per_atom": 0, "magnetic_order": "ferromagnetic", "kind_of_order_is_decided_in_this_method": false}, "notes_on_the_results": {"notes": ["No value is given. The ground state has moments, which a run in PBEsol didn't keep, and this calculation is of the crystal without them.", "In r²SCAN it has an imaginary harmonic phonon, of 0.5i meV at q = (0.33, 0, 1) in the reciprocal axes of the cell that is given, which is small enough to be an error of the meshes or the functional. In that phonon, Ba has 100% of the atoms' mean square displacement. That displacement is 100% in the plane of a and b. Of the mean square motion between Ba and its nearest neighbours (Ba and Mg), 13% is along the bonds and the rest across them. The interpolated phonons have a larger imaginary one, of 0.6i meV, which may be a real instability or the interpolation's fault. There were 2 runs, in which the phonons' mesh, the k-points and the Fermi surface's mesh stood for supercells of the following widths. At 13, 27 and 80 Å, a calculated phonon was imaginary, at 0.5i meV. At 13, 40 and 80 Å, the same happened.", "The remaining notes are on the crystal's structure and ground state.", "The magnetic order is undecided, since a rougher run with opposed spins, which are slight within the atomic spheres, ended near or below parallel spins and wasn't followed up. DFT often gives a metal weak moments that the real one lacks, so this one's may not be real."]}, "run_times": {"this_property": ["r²SCAN single point (5 atoms, 49 k-points): 6 s on 4 vCPUs (Intel Xeon).", "r²SCAN relaxation (5 atoms, 144 k-points, 5 steps): 14 s on 4 vCPUs (Intel Xeon).", "r²SCAN relaxation (5 atoms, 324 k-points, 2 steps): 6 s on 16 vCPUs (Intel Xeon).", "r²SCAN DFPT electron–phonon coupling with its ground state, Boltzmann resistivity and Eliashberg equations, completed despite an imaginary phonon, 2 runs (5 atoms, 9-point q-mesh, 1,944-point fine k- and q-mesh): 14 min (72 k-points) and 20 min (243 k-points) on 16 vCPUs.", "Together these used 9.1 vCPU-hours."]}}